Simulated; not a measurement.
{"material": "amorphous SiO₂/largely crystalline HfO₂ with an oxide layer of Tm", "family": "dipole layers between amorphous silica and largely crystalline hafnia", "design": {"dopant": "Tm", "codopant": null, "share": 50}, "added_cations_1e14_per_cm2": {"Tm": 7.26}, "method": "Learned potentials made this structure. NEP89 quenched the two films, and PET-MAD relaxed them, and then, with every mass set to 25 u, melted the middle of the stack at 5000 K, held it at 3200 K for 4.5 ps, cooled it to 1400 K in 9 ps and then to 100 K, and relaxed it. r²SCAN in our DFT code at 500 eV (PAW, Γ point, dipole correction) then relaxed it for up to 12 steps, towards 0.12 eV/Å. Atoms tagged 0 stayed where the potentials put them, and those tagged 2 moved as one body. The undoped stacks' and crystalline oxides' values were calculated beforehand in our DFT code, with the same PAW files. A threshold shift is the vacuum step of a blank, which is the same stack with a layer of HfO₂, less this stack's. The learned potential is poor for open 4f shells, so it melted Lu in place of Tm, and only the DFT relaxation tells the two apart. There Tm is trivalent, with its 4f electrons held in the core, so their levels are left out of the gap.", "check_against_measurements": "This method missed its check: for six elements, differences between mean shifts were 0.32 V off, where 0.25 was allowed and predicting no change gives 0.44. That supports a large change's direction, and not its size. The other quantities are unchecked. No measured shift was compared for Tm.", "limits": "There is no silicon channel, gate metal or fixed charge, and the layer was put at the interface by hand. The potentials have no explicit long-range electrostatics. PET-MAD's energies favour large dipoles more than r²SCAN's do, so it probably exaggerates differences between layers. The slab's free faces can set its gap. The melt's height is fixed by an assumed volume for each oxide, which the added thickness mostly repeats.", "note": "This is one small glass. Its step scatters from glass to glass by 0.6 to 1.2 V, depending on the layer, so only the mean of many is a prediction. A state's shares are as our DFT code divides it among the atoms, and another division would give other shares.", "caution": "Some of these results are doubtful; see the notes after them.", "zero_of_the_shifts": "The blank only adds HfO₂ to HfO₂, which should shift nothing, yet its vacuum step lies 0.26 ± 0.05 V from that of the stack with no layer, for an unknown cause. So the zero of these shifts is unsure by about that much, and those from the blank were mostly more negative than the measured ones.", "threshold_shift_of_all_cells_V": {"mean": -0.266, "standard_error": 0.083, "cells": 126, "mean_from_the_stack_with_no_layer": -0.01}, "r2SCAN": {"vacuum_step_hafnia_less_silica_eV": -2.04, "slab_gap_eV": 3.637, "highest_filled_state_shares": {"O": 0.93, "Si": 0.01, "Hf": 0.0, "Tm": 0.06}, "lowest_empty_state_shares": {"O": 0.39, "Si": 0.0, "Hf": 0.6, "Tm": 0.0}, "threshold_shift_V": 1.493, "largest_force_left_eV_per_angstrom": 0.069, "dopants": {"Tm": {"effective_coordination_number": 5.08, "oxygen_bond_angstrom": 2.217, "share_of_its_oxygens_on_Si": 0.43, "share_of_its_oxygens_on_Hf": 0.57}}, "Si_O_Si_bridges": 41, "oxygens_on_one_Si": 14, "O_O_bonds": 0}, "structure_from_the_learned_potentials": {"cell_angstrom": [10.5, 10.5, 29.0], "elements": "O O Si Si O O O O O Si O O O Si Si Si O O Si O Si O O Si O Si O Si O O O O O O O Si Si O Si O Si Si Si O O O Si Si O Si O O O O Si O O Si O O O O O O Si O O O O O Si O Hf O O O O Hf Hf Hf O O O O O Hf O Hf O Hf O O O O Hf Hf O O Hf O O O Hf Hf Hf O O O O Hf O O Hf O O Hf Hf O O O O O O O O Hf O Hf O O O O Hf O O O Hf Hf O Hf O O Hf O O Tm Tm Tm Tm O Tm O Tm O O O Tm O O O O Tm O O", "tags": "01011100010100111110101100111011011000000010000101000001101110110101001122121222111121212111222212121112122211222112112212211112111212212221121211111111111111111111", "positions_angstrom": [[4.548, 9.423, 6.172], [9.877, 3.584, 9.179], [1.286, 8.733, 8.781], [0.602, 2.596, 9.658], [5.395, 0.947, 12.467], [3.757, 0.272, 10.113], [8.358, 1.677, 8.342], [8.595, 7.397, 7.636], [8.01, 4.345, 7.447], [4.573, 6.529, 10.162], [7.079, 8.586, 5.682], [0.131, 1.788, 10.964], [4.397, 6.359, 8.559], [4.321, 5.8, 7.062], [6.714, 9.911, 14.98], [4.274, 0.173, 13.368], [9.178, 9.06, 9.817], [1.819, 3.6, 10.058], [9.1, 8.556, 15.988], [0.946, 1.65, 8.324], [9.344, 7.624, 9.096], [2.76, 8.645, 8.094], [6.009, 1.336, 9.598], [6.837, 1.53, 12.998], [8.089, 6.135, 5.456], [7.242, 4.876, 6.103], [8.217, 5.144, 12.199], [4.411, 1.655, 9.609], [5.155, 9.796, 14.472], [6.336, 0.711, 5.2], [4.115, 8.059, 10.545], [3.557, 5.474, 10.863], [6.229, 2.314, 7.24], [8.106, 1.872, 12.07], [0.648, 4.504, 13.938], [0.662, 1.818, 6.714], [0.393, 9.435, 6.106], [3.767, 2.085, 8.174], [6.037, 2.273, 5.642], [2.039, 2.406, 6.138], [8.977, 3.139, 7.911], [6.831, 1.205, 8.24], [3.245, 9.407, 10.809], [0.237, 0.528, 5.807], [6.647, 10.227, 7.619], [4.456, 2.57, 5.501], [3.451, 2.866, 6.757], [7.619, 6.373, 11.231], [1.895, 8.942, 5.665], [3.087, 3.931, 11.026], [9.952, 2.892, 6.628], [6.951, 3.549, 5.13], [3.434, 4.455, 7.039], [9.718, 8.455, 5.513], [8.378, 7.651, 6.048], [4.276, 2.93, 10.565], [2.795, 3.596, 12.56], [3.227, 8.516, 6.52], [8.657, 6.472, 10.005], [0.377, 1.803, 14.246], [3.341, 9.659, 12.441], [3.613, 6.975, 6.192], [6.382, 2.808, 13.895], [6.092, 6.194, 10.627], [6.135, 9.835, 6.122], [7.599, 7.576, 12.31], [0.512, 7.299, 8.958], [3.088, 3.922, 15.714], [0.296, 9.447, 7.72], [5.799, 5.492, 6.496], [6.816, 3.982, 14.929], [1.693, 9.294, 10.269], [1.264, 0.106, 22.34], [5.099, 8.86, 21.861], [0.953, 0.035, 20.198], [10.395, 0.11, 23.812], [0.984, 7.098, 20.192], [9.101, 1.856, 23.44], [1.263, 7.106, 22.338], [9.101, 8.855, 23.442], [0.746, 1.737, 18.365], [8.568, 5.429, 18.164], [8.43, 4.195, 14.714], [8.733, 8.524, 17.598], [5.144, 7.109, 23.819], [7.481, 7.111, 18.565], [7.956, 0.106, 23.868], [4.898, 5.496, 19.765], [2.376, 1.856, 22.056], [10.028, 5.355, 19.695], [5.929, 5.819, 18.047], [3.262, 2.08, 18.533], [10.396, 7.109, 23.813], [7.955, 3.607, 23.867], [3.848, 8.855, 23.444], [6.512, 7.106, 22.345], [3.489, 4.872, 18.456], [10.348, 5.362, 21.855], [2.073, 3.032, 14.275], [7.624, 1.857, 22.056], [2.628, 6.609, 16.454], [3.677, 0.063, 19.97], [4.829, 1.728, 19.783], [1.263, 3.606, 22.339], [4.8, 8.889, 19.718], [7.955, 7.106, 23.869], [5.144, 0.108, 23.817], [7.624, 5.357, 22.056], [6.203, 0.09, 20.21], [1.894, 3.552, 18.187], [7.626, 8.856, 22.056], [5.144, 3.608, 23.819], [3.848, 5.356, 23.445], [6.128, 5.477, 14.68], [1.04, 3.713, 20.072], [3.849, 1.855, 23.446], [7.307, 0.139, 18.322], [6.272, 8.814, 18.328], [10.349, 8.861, 21.856], [5.098, 5.361, 21.861], [6.254, 7.073, 20.247], [10.395, 3.608, 23.811], [2.703, 3.607, 23.867], [5.879, 3.664, 20.082], [0.842, 5.555, 18.117], [9.893, 1.776, 19.782], [6.105, 1.727, 18.32], [6.513, 0.105, 22.345], [3.458, 8.924, 18.116], [8.895, 10.441, 19.696], [8.94, 3.558, 19.917], [2.704, 0.106, 23.867], [2.259, 7.216, 18.375], [10.348, 1.861, 21.854], [2.377, 8.857, 22.053], [1.722, 0.426, 16.449], [9.1, 5.356, 23.441], [6.512, 3.607, 22.345], [5.097, 1.862, 21.861], [2.204, 0.089, 18.371], [3.686, 7.13, 19.878], [2.703, 7.106, 23.866], [10.192, 8.823, 19.764], [2.376, 5.357, 22.054], [6.945, 0.13, 16.369], [4.503, 5.282, 16.357], [0.755, 5.559, 15.832], [1.195, 10.293, 14.271], [9.48, 3.492, 12.887], [0.943, 8.801, 18.206], [10.31, 1.511, 16.405], [0.05, 9.654, 12.767], [9.479, 10.494, 11.34], [3.107, 1.083, 14.036], [8.686, 1.78, 17.93], [7.478, 0.28, 13.846], [7.964, 6.483, 14.031], [6.285, 3.683, 16.412], [8.939, 7.19, 19.97], [9.909, 9.885, 15.645], [7.582, 8.482, 15.158], [7.369, 3.564, 18.271], [0.692, 3.491, 16.522], [9.685, 7.118, 15.447]]}, "structure_after_r2SCAN": {"cell_angstrom": [10.5, 10.5, 29.0], "elements": "O O Si Si O O O O O Si O O O Si Si Si O O Si O Si O O Si O Si O Si O O O O O O O Si Si O Si O Si Si Si O O O Si Si O Si O O O O Si O O Si O O O O O O Si O O O O O Si O Hf O O O O Hf Hf Hf O O O O O Hf O Hf O Hf O O O O Hf Hf O O Hf O O O Hf Hf Hf O O O O Hf O O Hf O O Hf Hf O O O O O O O O Hf O Hf O O O O Hf O O O Hf Hf O Hf O O Hf O O Tm Tm Tm Tm O Tm O Tm O O O Tm O O O O Tm O O", "tags": "01011100010100111110101100111011011000000010000101000001101110110101001122121222111121212111222212121112122211222112112212211112111212212221121211111111111111111111", "positions_angstrom": [[4.548, 9.423, 6.172], [9.871, 3.592, 9.178], [1.286, 8.733, 8.781], [0.574, 2.585, 9.661], [5.177, 0.771, 12.384], [3.73, 0.228, 10.089], [8.358, 1.677, 8.342], [8.595, 7.397, 7.636], [8.01, 4.345, 7.447], [4.529, 6.493, 10.153], [7.079, 8.586, 5.682], [0.011, 1.824, 10.977], [4.397, 6.359, 8.559], [4.321, 5.8, 7.062], [6.468, 9.743, 14.885], [4.059, 0.056, 13.326], [9.117, 9.014, 9.778], [1.806, 3.546, 10.08], [8.774, 8.353, 15.928], [0.946, 1.65, 8.324], [9.348, 7.582, 9.084], [2.76, 8.645, 8.094], [5.992, 1.318, 9.592], [6.614, 1.358, 12.902], [8.089, 6.135, 5.456], [7.242, 4.876, 6.103], [8.056, 5.028, 12.096], [4.389, 1.621, 9.604], [4.9, 9.648, 14.425], [6.336, 0.711, 5.2], [4.064, 8.016, 10.546], [3.534, 5.425, 10.87], [6.229, 2.314, 7.24], [7.885, 1.707, 11.983], [0.392, 4.3, 13.793], [0.662, 1.818, 6.714], [0.393, 9.435, 6.106], [3.767, 2.085, 8.174], [6.037, 2.273, 5.642], [2.039, 2.406, 6.138], [8.977, 3.139, 7.911], [6.831, 1.205, 8.24], [3.19, 9.365, 10.769], [0.237, 0.528, 5.807], [6.647, 10.227, 7.619], [4.456, 2.57, 5.501], [3.451, 2.866, 6.757], [7.567, 6.307, 11.15], [1.895, 8.942, 5.665], [3.069, 3.881, 11.046], [9.952, 2.892, 6.628], [6.951, 3.549, 5.13], [3.434, 4.455, 7.039], [9.718, 8.455, 5.513], [8.378, 7.651, 6.048], [4.254, 2.872, 10.6], [2.749, 3.553, 12.582], [3.227, 8.516, 6.52], [8.668, 6.42, 9.988], [0.123, 1.613, 14.13], [3.148, 9.552, 12.405], [3.613, 6.975, 6.192], [6.126, 2.628, 13.782], [6.054, 6.142, 10.551], [6.135, 9.835, 6.122], [7.504, 7.473, 12.263], [0.512, 7.299, 8.958], [2.627, 3.745, 15.69], [0.296, 9.447, 7.72], [5.799, 5.492, 6.496], [6.505, 3.821, 14.812], [1.638, 9.309, 10.255], [0.702, -0.085, 22.221], [4.537, 8.669, 21.741], [0.442, -0.154, 20.09], [9.834, -0.081, 23.693], [0.471, 6.911, 20.066], [8.54, 1.664, 23.321], [0.702, 6.915, 22.219], [8.54, 8.663, 23.323], [0.276, 1.528, 18.241], [8.098, 5.259, 18.051], [8.118, 4.052, 14.608], [8.356, 8.31, 17.527], [4.582, 6.918, 23.7], [7.012, 6.933, 18.459], [7.394, -0.086, 23.749], [4.402, 5.308, 19.642], [1.814, 1.665, 21.937], [9.542, 5.179, 19.564], [5.463, 5.615, 17.931], [2.781, 1.908, 18.455], [9.835, 6.918, 23.694], [7.394, 3.415, 23.748], [3.287, 8.664, 23.324], [5.951, 6.915, 22.226], [3.018, 4.674, 18.348], [9.787, 5.171, 21.736], [1.813, 2.846, 14.142], [7.062, 1.665, 21.937], [2.236, 6.427, 16.349], [3.19, -0.132, 19.852], [4.344, 1.54, 19.661], [0.702, 3.415, 22.22], [4.324, 8.701, 19.58], [7.394, 6.914, 23.75], [4.583, -0.083, 23.698], [7.063, 5.166, 21.936], [5.697, -0.097, 20.097], [1.413, 3.36, 18.07], [7.065, 8.664, 21.937], [4.583, 3.417, 23.7], [3.286, 5.164, 23.326], [5.797, 5.302, 14.554], [0.527, 3.512, 19.952], [3.287, 1.664, 23.326], [6.85, -0.02, 18.229], [5.832, 8.648, 18.201], [9.788, 8.669, 21.737], [4.536, 5.17, 21.742], [5.745, 6.89, 20.12], [9.834, 3.416, 23.692], [2.142, 3.416, 23.748], [5.38, 3.47, 19.979], [0.393, 5.374, 17.994], [9.416, 1.608, 19.65], [5.619, 1.538, 18.189], [5.952, -0.086, 22.226], [3.007, 8.734, 17.989], [8.407, 10.262, 19.59], [8.45, 3.391, 19.809], [2.142, -0.085, 23.748], [1.792, 7.031, 18.261], [9.787, 1.67, 21.735], [1.816, 8.665, 21.933], [1.339, 0.293, 16.357], [8.538, 5.165, 23.322], [5.951, 3.415, 22.226], [4.536, 1.67, 21.742], [1.738, -0.094, 18.28], [3.194, 6.944, 19.756], [2.141, 6.915, 23.747], [9.692, 8.638, 19.627], [1.814, 5.165, 21.935], [6.71, -0.022, 16.26], [4.102, 5.108, 16.224], [0.408, 5.337, 15.694], [0.984, 10.102, 14.217], [9.258, 3.34, 12.718], [0.495, 8.629, 18.099], [9.871, 1.33, 16.254], [-0.14, 9.494, 12.693], [9.359, 10.444, 11.276], [2.9, 0.971, 13.99], [8.228, 1.623, 17.841], [7.243, 0.109, 13.759], [7.681, 6.3, 13.955], [5.911, 3.497, 16.267], [8.429, 7.006, 19.879], [9.596, 9.661, 15.554], [7.267, 8.29, 15.089], [6.887, 3.386, 18.183], [0.205, 3.311, 16.437], [9.358, 6.918, 15.393]]}, "notes_on_the_results": {"known_limit": "Where our DFT code holds a lanthanide's 4f shell in the core, it uses pslibrary's PAW files with an added f projector. That projector was set by agreement with VASP, so a repeat in VASP isn't wholly independent. "}, "run_times": ["melt and quench of 2 cells with the learned potential PET-MAD, 64 runs (164 atoms): 2,026 to 4,630 s each on 4 vCPUs (AMD EPYC, Intel Xeon).", "r²SCAN relaxation in our DFT code, 127 runs (164 atoms): 117 to 1,345 s each on 16 vCPUs (AMD EPYC, Intel Xeon).", "HSE06 single point in our DFT code, 4 runs (164 atoms): 503 to 930 s each on 16 vCPUs (AMD EPYC, Intel Xeon)."]}